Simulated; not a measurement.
{"formula": "La4PTe2Se", "space_group": "P2/m", "property": "optical response and colour of a metal", "method": {"name": "r²SCAN+rVV10", "program": "dft", "known_error": "In our tests on 21 metals, its reflectance near 633 nm missed the measured one by 4 percentage points in the median, but by 19 to 28 in copper, TiN and AuAl₂, and in an earlier test by 38 in VN."}, "notes": ["The spectrum is that of independent particles, without local fields or spin–orbit coupling. The free electrons' damping isn't calculated, but taken as 0.1 eV. The transitions between bands are smeared by 0.1 eV, and their lifetimes, which would smooth peaks and dips, are left out.", "A reflectance is a flat surface's at normal incidence, and the colour is that of its mirror reflection in daylight. They and ε are means over polarisations. The film is free-standing and has that mean ε, and the sunlight is AM1.5G. The sphere is far smaller than the wavelength, and a value for a range is a mean over photon energy. The dip is the lowest clear local minimum from 390 to 750 nm, and its place is only rough.", "r²SCAN+rVV10 misplaces the f levels of La, so the transitions from or to them are unreliable.", "The lowest plasmon is taken as the first energy at which ε₁ rises through zero with an ε₂ under 2, or under 5 if that zero is sharp. The strongest peak of energy loss can lie far higher. Over 8 eV ε₁ often grazes zero, so the plasmon can be many eV wide, and another zero could have counted. Its energy hasn't been tested against measurement."], "values": {"unscreened_plasma_energy_of_free_electrons_eV": 2.88, "least_unscreened_plasma_energy_over_polarisations_eV": 2.35, "polarisation_of_plasmon_and_onset": "in the direction in which the crystal conducts best", "lowest_plasmon_eV": 13.75, "interband_onset_eV": null, "reflectance_percent": {"450 nm": 23, "550 nm": 19, "633 nm": 11, "650 nm": 11}, "permittivity_at_633_nm": {"ε1": 2.6, "ε2": 2.0}, "dip_in_reflectance": {"wavelength_nm": 650, "reflectance_percent": 11}, "interband_ε2": {"0.5 eV": 49, "0.75 eV": 22, "1 eV": 17, "1.25 eV": 6.3, "1.5 eV": 3.2, "2 eV": 1.9, "3 eV": 4.6, "5 eV": 8.8}, "colour_CIELAB": {"L*": 49, "a*": -8, "b*": -11, "C*": 13}, "sunlight_absorbed_by_an_opaque_piece_percent": 58, "daylight_through_a_10_nm_film_percent": 73, "width_of_hyperbolic_range_eV": 0.12, "absorption_of_a_small_sphere_in_water_um2_per_um3": {"400 to 700 nm": 11, "700 to 1350 nm": 22}, "mean_interband_ε2_from_800_to_2500_nm": 16}, "structure": {"cell": {"a": 7.608, "b": 4.37, "c": 7.803, "beta": 108.74}, "sites": [["La", "2m", 0.2496, 0, 0.7792], ["La", "2n", 0.2299, 0.5, 0.2166], ["P", "1a", 0, 0, 0], ["Te", "1f", 0, 0.5, 0.5], ["Te", "1g", 0.5, 0, 0.5], ["Se", "1e", 0.5, 0.5, 0]], "relaxed_in": "r²SCAN+rVV10", "starting_structure": "a calculated one from the Alexandria database"}, "ground_state": {"method": "r²SCAN+rVV10", "program": "dft", "energy_above_hull_meV_per_atom": 0, "magnetic_order": "none"}, "notes_on_the_results": {"notes": ["The free electrons' plasma energy is 2.88 eV (3.2 along a, 3.0 along b and 2.3 perpendicular to the ab plane). The plasmon is given for light polarised in the direction in which the crystal conducts best. That polarisation's ε₁ first rises through zero at 1.73 eV, but with an ε₂ of 2.1 that is too damped to count as a plasmon. With such a loss a zero counts only if its width is under a fifth of its energy, and this one's width is 0.36 eV. The lowest zero that is sharp, or has little loss, is the plasmon at 13.75 eV.", "Up to 8 eV, the mean ε₂ of the transitions between bands has a local peak of 8.9 at 5.1 eV. For light polarised in the direction in which the crystal conducts best, the ε₂ of the transitions between bands is already over 1 at 0.3 eV, the lowest energy that is looked at, so no onset is given. A clear window, in which it stays under 1 just above the plasmon, is looked for only where the plasmon lies under 5 eV.", "At 633 nm, depending on the polarisation, the reflectance runs from 10 to 13%, a contrast of 3 points.", "Between 0.5 and 5 eV, a small sphere of it in water absorbs with its most prominent peak at 1.51 eV, where its cross-section for each volume is 55 μm² per μm³ and ε is −3.3 + 2.2i for the polarisation that absorbs most. The sphere's plasmon needs ε₁ near −3.5 and a small ε₂.", "From 0.60 eV to 0.72 eV the crystal is hyperbolic: ε₁ is negative for one polarisation and positive for another, and in both larger in size than ε₂. The loss matters least at 0.65 eV, where ε is −49 + 31i along b and 18 + 15i perpendicular to the ab plane. Its lower end is set by the positive ε₁, and just beyond it ε is 12 + 12i perpendicular to the ab plane. Its upper end is set by the positive ε₁, and just beyond it ε is 23 + 24i nearly perpendicular to the ab plane."]}, "run_times": {"this_property": ["r²SCAN+rVV10 single point with independent-particle optics (8 atoms, 240 k-points, 120-point k-mesh for the optics, 164 bands, k·p interpolation between the k-points): 44 s on 16 vCPUs (AMD EPYC)."]}}